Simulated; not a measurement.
{"formula": "Mg4Pt", "space_group": "Pbam", "property": "optical response and colour of a metal", "method": {"name": "r²SCAN", "program": "dft", "known_error": "In our tests on 21 metals, its reflectance near 633 nm missed the measured one by 4 percentage points in the median, but by 19 to 28 in copper, TiN and AuAl₂, and in an earlier test by 38 in VN."}, "notes": ["The spectrum is that of independent particles, without local fields or spin–orbit coupling. The free electrons' damping isn't calculated, but taken as 0.1 eV. The transitions between bands are smeared by 0.1 eV, and their lifetimes, which would smooth peaks and dips, are left out.", "A reflectance is a flat surface's at normal incidence, and the colour is that of its mirror reflection in daylight. They and ε are means over polarisations. The film is free-standing and has that mean ε, and the sunlight is AM1.5G. The sphere is far smaller than the wavelength, and a value for a range is a mean over photon energy.", "The lowest plasmon is taken as the first energy at which ε₁ rises through zero with an ε₂ under 2, or under 5 if that zero is sharp. The strongest peak of energy loss can lie far higher. Over 8 eV ε₁ often grazes zero, so the plasmon can be many eV wide, and another zero could have counted. Its energy hasn't been tested against measurement."], "structure": {"cell": {"a": 5.599, "b": 7.971, "c": 4.629}, "sites": [["Mg", "4g", 0.0939, 0.3258, 0], ["Mg", "4h", 0.2322, 0.0753, 0.5], ["Pt", "2a", 0, 0, 0]], "relaxed_in": "r²SCAN", "starting_structure": "a calculated one from the Alexandria database"}, "values": {"unscreened_plasma_energy_of_free_electrons_eV": 6.36, "least_unscreened_plasma_energy_over_polarisations_eV": 5.71, "polarisation_of_plasmon_and_onset": "along c", "lowest_plasmon_eV": 11.43, "interband_onset_eV": null, "reflectance_percent": {"450 nm": 71, "550 nm": 79, "633 nm": 80, "650 nm": 80}, "permittivity_at_633_nm": {"ε1": -20, "ε2": 14}, "interband_ε2": {"0.5 eV": 48, "0.75 eV": 35, "1 eV": 32, "1.25 eV": 25, "1.5 eV": 23, "2 eV": 12, "3 eV": 5.1, "5 eV": 3.0}, "plasmonic_quality_−ε1/ε2_at_633_nm": 1.5, "colour_CIELAB": {"L*": 91, "a*": -1, "b*": 6, "C*": 6}, "sunlight_absorbed_by_an_opaque_piece_percent": 22, "daylight_through_a_10_nm_film_percent": 31, "width_of_hyperbolic_range_eV": 0.0, "absorption_of_a_small_sphere_in_water_um2_per_um3": {"400 to 700 nm": 20, "700 to 1350 nm": 3.2}, "mean_interband_ε2_from_800_to_2500_nm": 31}, "ground_state": {"method": "r²SCAN", "program": "dft", "energy_above_hull_meV_per_atom": 93, "magnetic_order": "none"}, "notes_on_the_results": {"notes": ["The free electrons' plasma energy is 6.36 eV (6.6 along a, 5.7 along b and 6.8 along c). The plasmon is given for light polarised along c, where the crystal conducts best. With the transitions between bands, the lowest plasmon lies at 11.43 eV, where that polarisation's ε₁ rises through zero and ε₂, with the free electrons' part, is 0.72.", "For light polarised along c, the ε₂ of the transitions between bands is already over 1 at 0.3 eV, the lowest energy that is looked at, so no onset is given. A clear window, in which it stays under 1 just above the plasmon, is looked for only where the plasmon lies under 5 eV.", "At 633 nm, depending on the polarisation, it reflects 78% along a, 79% along b and 82% along c, a contrast of 4 points.", "The absorption of a small sphere of it in water has no strong, clear peak between 0.5 and 5 eV, but rises to 165 μm² per μm³ by 5 eV. The sphere's plasmon needs ε₁ near −3.5 and a small ε₂."]}, "run_times": {"this_property": ["r²SCAN single point with independent-particle optics (10 atoms, 280 k-points, 140-point k-mesh for the optics, 131 bands, k·p interpolation between the k-points): 99 s on 4 vCPUs (Intel Xeon)."]}}